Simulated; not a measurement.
{"formula": "Ca4GeS5", "space_group": "I4", "property": "dielectric response", "method": {"name": "r²SCAN perturbation theory, at 0 K", "program": "dft", "known_error": "In our tests against measurements, in r²SCAN, electronic permittivities of main-group and closed-shell compounds were typically 4% too high (65 crystals), and static ones over 40 were from 6 to 130% too high, the largest worst (8, mostly measured at room temperature)."}, "notes": ["The indices and the reflectance, at normal incidence, hold well below the gap and above the vibrations, and the polarisability is by Clausius and Mossotti's relation. A single permittivity is a mean over directions, and the single index and the reflectance follow from the mean electronic permittivity. The principal indices are listed lowest first, and the birefringence is their spread.", "Tensors have x along a and y in the plane of a and b, and a Born tensor is that of the atom at its site's listed position, with a row for each direction of the field. An element's sites are numbered in the structure's order.", "The listed frequencies are harmonic, at Γ and transverse, with each degenerate set given once. Stability away from Γ wasn't calculated.", "The static permittivity is for a cell that keeps its shape, so it leaves out any part from a piezoelectric strain.", "The remaining notes are on the crystal's structure and ground state.", "The gap in r²SCAN is typically 20 to 30% too narrow, by our tests."], "structure": {"cell": {"a": 8.962, "c": 5.683}, "sites": [["Ca", "8c", 0.1016, 0.3004, 0], ["Ge", "2a", 0, 0, 0.4717], ["S", "2a", 0, 0, 0.0505], ["S", "8c", 0.0996, 0.2984, 0.4984]], "relaxed_in": "r²SCAN", "starting_structure": "a calculated one from the Alexandria database"}, "values": {"static_permittivity": 41.6, "electronic_permittivity": 5.67, "ionic_permittivity": 36.0, "refractive_index": 2.38, "principal_refractive_indices": [2.373, 2.386, 2.386], "birefringence": 0.012, "reflectance_below_the_gap": 0.167, "electronic_polarisability_Å3_per_formula_unit": 33.2, "static_permittivity_tensor": [[56.3, 0, 0], [0, 56.3, 0], [0, 0, 12.3]], "electronic_permittivity_tensor": [[5.69, 0, 0], [0, 5.69, 0], [0, 0, 5.63]], "born_charges_e": [{"site": "Ca", "mean": 2.35, "tensor": [[2.56, 0.04, -0.02], [0.03, 2.15, -0.05], [-0.08, -0.27, 2.35]]}, {"site": "Ge", "mean": 3.28, "tensor": [[3.6, -0.03, 0], [0.03, 3.6, 0], [0, 0, 2.63]]}, {"site": "S1", "mean": -2.4, "tensor": [[-1.95, 0.09, 0], [-0.09, -1.95, 0], [0, 0, -3.31]]}, {"site": "S2", "mean": -2.57, "tensor": [[-2.41, -0.3, -0.02], [-0.26, -3.11, -0.05], [-0.1, -0.22, -2.18]]}], "infrared_active_frequencies_cm-1": [48, 109, 143, 161, 176, 183, 188, 223, 235, 236, 241, 244, 254, 257], "permittivity_that_each_adds": [29.3, 0.12, 0.12, 0.11, 1.72, 0.12, 0.52, 0.01, 1.39, 0.59, 0.26, 1.15, 0.31, 0.22], "other_optical_frequencies_cm-1": [142, 164, 189, 226, 247, 258], "highest_polar_longitudinal_frequency_cm-1": 342}, "ground_state": {"method": "r²SCAN", "program": "dft", "energy_above_hull_meV_per_atom": 54, "magnetic_order": "none"}, "notes_on_the_results": {"notes": ["Of the 36.0 that the ions add to the mean permittivity, 29.3 comes from the vibration at 48 cm⁻¹ (kinetic energy 67% Ge and 26% S). The polar vibrations' mean frequency, weighted by what each adds and taken over inverse squares, is 53 cm⁻¹.", "The lowest optical vibration's kinetic energy is 67% Ge and 26% S, and the highest one's 88% S and 12% Ca."]}, "run_times": {"this_property": ["r²SCAN DFPT Γ-point phonons, permittivity and Born charges with their ground state (10 atoms, 81 k-points, 324-point k-mesh for the density and further k-points of its own for the field's response): 57 s on 16 vCPUs (Intel Xeon).", "r²SCAN DFPT Γ-point phonons with their ground state (10 atoms, 256 k-points): 59 s on 16 vCPUs (AMD EPYC).", "Together these used 31 vCPU-minutes."]}}